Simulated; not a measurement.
{"formula": "Rb6RhF12", "space_group": "P-1", "property": "effective masses", "method": {"name": "r²SCAN without spin–orbit coupling or phonons, as the bare bands' conductivity masses, averaged over each edge's carriers at 300 K", "program": "The DFT code and BoltzTraP2 26.3.1"}, "notes": ["A carrier's mass is the harmonic mean over directions.", "The distance to the next band is the least at one k-point, among the states within 0.1 eV of the edge.", "A density-of-states mass is that of one band with both spins which would hold as many carriers.", "The moments are held in their order, which a real crystal may have lost at 300 K. Another order, even of nearly the same energy, can halve or double a heavy mass.", "Values are capped at 50 mₑ. A heavier mass is only rough, and the interpolation's noise can make it far too light.", "The remaining notes are on the crystal's structure and ground state.", "r²SCAN can choose the wrong magnetic order, or give one to a crystal that really has none."], "caution": "Some of these results are doubtful; see the notes after them.", "values": {"electron_mass_mₑ": "over 50", "electron_masses_by_direction_mₑ": {"at 3° from b": "over 50", "at 20° from the normal to the bc plane": "over 50", "at 13° from [10−1]": "over 50"}, "electron_density_of_states_mass_mₑ": 18, "effective_density_of_conduction_states_at_300_K_per_cm3": 2e+21, "distance_to_the_next_conduction_band_of_its_spin_eV": 0.0, "distance_to_the_conduction_bottom_of_the_other_spin_eV": 0.04, "hole_mass_mₑ": "over 50", "hole_masses_by_direction_mₑ": {"at 20° from [1−11]": "over 50", "at 2° from [110]": "over 50", "at 27° from [1−10]": "over 50"}, "hole_density_of_states_mass_mₑ": 22, "effective_density_of_valence_states_at_300_K_per_cm3": 2.6e+21, "distance_to_the_next_valence_band_of_its_spin_eV": 0.04, "distance_to_the_valence_top_of_the_other_spin_eV": 0.0}, "structure": {"cell": {"a": 5.723, "b": 7.937, "c": 8.522, "alpha": 80.43, "beta": 87.97, "gamma": 70.8}, "sites": [["Rb", "2i", 0.1824, 0.7813, 0.6152], ["Rb", "2i", 0.2437, 0.4831, 0.1466], ["Rb", "2i", 0.426, 0.1808, 0.7517], ["Rh", "1a", 0, 0, 0], ["F", "2i", 0.0529, 0.8669, 0.2193], ["F", "2i", 0.154, 0.1587, 0.0602], ["F", "2i", 0.2548, 0.5027, 0.8361], ["F", "2i", 0.3126, 0.8499, 0.9389], ["F", "2i", 0.3474, 0.0855, 0.4464], ["F", "2i", 0.3605, 0.4657, 0.4697]], "relaxed_in": "r²SCAN", "starting_structure": "a calculated one from the Alexandria database"}, "ground_state": {"method": "r²SCAN", "program": "dft", "energy_above_hull_meV_per_atom": 26, "magnetic_order": "ferrimagnetic", "kind_of_order_is_decided_in_this_method": false}, "notes_on_the_results": {"notes": ["Electrons: 69 mₑ at 3° from b, 870 at 20° from the normal to the bc plane and 2300 at 13° from [10−1], with a harmonic mean of 190. Their density-of-states mass, that of one band with both spins which would hold as many carriers as all their valleys do, is 18.2 mₑ. At the edge's own wavevector, the next band of its spin lies 0.03 eV higher. Among the states within 0.1 eV of the edge, that vertical distance falls to zero. The other spin's edge lies about 0.04 eV higher.", "Holes: 480 mₑ at 20° from [1−11], 1100 at 2° from [110] and 5600 at 27° from [1−10], with a harmonic mean of 950. Their density-of-states mass, that of one band with both spins which would hold as many carriers as all their valleys do, is 22.0 mₑ. At the edge's own wavevector, the next band of its spin lies 0.05 eV lower. Among the states within 0.1 eV of the edge, that vertical distance falls to about 0.04 eV. The other spin's edge lies at about the same level.", "The gap of these bands, 0.66 eV, is well under HSE06's, 2.40, so their edges may be other states than the real ones, or have other shapes.", "The magnetic cell is twice as large as the crystal's primitive cell. That folds the bands, so the next band can be the same one, brought from another wavevector.", "The interpolation failed our checks on a uniform k-mesh of 80 points, so these masses are from one of 210, with any finer points near the band edges.", "The remaining notes are on the crystal's structure and ground state.", "The crystal's relaxation moved far from the starting structure.", "The crystal's relaxation began in space group R-3 with 19 atoms in the primitive cell, and didn't keep that symmetry.", "The magnetic order is undecided, since the lowest states are too close to rank with confidence.", "Without a U, the gap in r²SCAN of a compound with moments on an open d shell can be several times too narrow.", "The ground state leaves out spin–orbit coupling, which is strong on Rh, and can change or remove the moments, and with them the order and any gap."], "on_the_method": {"known_error": "We have no test on magnets or on bands as narrow as its electrons' and holes', whose masses depend strongly on the functional, and whose real carriers often hop as small polarons."}}, "run_times": {"this_property": ["r²SCAN single point with band energies, 12 runs (38 atoms, 60 k-points, spin-polarised): from 2.2 min (bands at 40 k-points) to 6.8 min (bands at 160 k-points) on 16 vCPUs (Intel Xeon), summing to 52 min.", "BoltzTraP2, band interpolation and Boltzmann transport, 2 runs (38 atoms, 33 bands): 7 s (42 irreducible k-points) and 13 s (173 irreducible k-points) on 4 vCPUs (AMD EPYC).", "Together these used 14 vCPU-hours."]}}